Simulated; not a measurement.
{"formula": "LiBaInBr4", "space_group": "P2_1/m", "property": "electric field gradients and quadrupole couplings", "method": {"name": "r²SCAN+rVV10", "program": "dft", "known_error": "In our tests on 74 crystals, 83 quadrupole couplings of various elements lay typically 10% from the measured ones, and within 25% four times in five, though small ones can be far off."}, "notes": ["The gradients are for atoms at rest. Vzz is the tensor's principal value of largest size. A coupling is the size of eQVzz/h, for the isotope's tabulated quadrupole moment Q (Stone, IAEA, INDC(NDS)-0833, 2021). A site's number counts its element's sites in the structure's order.", "Spin–orbit coupling is left out, which can move the gradients at and beside In. In our tests it moved some heavy elements' by next to nothing, and Bi's in Bi₂Se₃ by over half.", "The remaining notes are on the crystal's structure and ground state.", "The gap of a halide in r²SCAN+rVV10 is typically 25 to 35% too narrow, by our tests."], "caution": "Some of these results are doubtful; see the notes after them.", "structure": {"cell": {"a": 6.837, "b": 7.212, "c": 9.436, "beta": 110.4}, "sites": [["Li", "2e", 0.2318, 0.25, 0.3044], ["Ba", "2e", 0.7235, 0.25, 0.924], ["In", "2e", 0.8098, 0.25, 0.4666], ["Br", "2e", 0.4123, 0.25, 0.5792], ["Br", "2e", 0.4353, 0.25, 0.1322], ["Br", "4f", -0.0171, 0.5061, 0.2158]], "relaxed_in": "r²SCAN+rVV10", "starting_structure": "a calculated one from the Alexandria database"}, "values": {"sites": {"Li": {"Vzz_1e21_V_per_m2": -0.028, "asymmetry": 0.89, "isotope": "7Li", "quadrupole_coupling_size_MHz": 0.027, "highest_NQR_line_MHz": 0.015}, "Ba": {"Vzz_1e21_V_per_m2": -7.6, "asymmetry": 0.37, "isotope": "137Ba", "quadrupole_coupling_size_MHz": 43.4, "highest_NQR_line_MHz": 22.2}, "In": {"Vzz_1e21_V_per_m2": 3.56, "asymmetry": 0.41, "isotope": "115In", "quadrupole_coupling_size_MHz": 66.4, "highest_NQR_line_MHz": 10.9}, "Br1": {"Vzz_1e21_V_per_m2": -5.2, "asymmetry": 0.3, "Vzz_axis": "along b", "isotope": "79Br", "quadrupole_coupling_size_MHz": 38.8, "highest_NQR_line_MHz": 19.7}, "Br2": {"Vzz_1e21_V_per_m2": -5.32, "asymmetry": 0.37, "Vzz_axis": "at 74° to its shortest bond (to Li)", "isotope": "79Br", "quadrupole_coupling_size_MHz": 39.7, "highest_NQR_line_MHz": 20.3}, "Br3": {"Vzz_1e21_V_per_m2": -5.99, "asymmetry": 0.61, "Vzz_axis": "at 17° to its shortest bond (to Li)", "isotope": "79Br", "quadrupole_coupling_size_MHz": 44.7, "highest_NQR_line_MHz": 23.7}}}, "ground_state": {"method": "r²SCAN+rVV10", "program": "dft", "energy_above_hull_meV_per_atom": 58, "magnetic_order": "none"}, "notes_on_the_results": {"notes": ["By Löwdin's projections, Br1's p orbital along the axis of Vzz holds 1.88 electrons, and the two across it 1.82 each on average; Br2's p orbital along the axis of Vzz holds 1.85 electrons, and the two across it 1.84 each on average; Br3's p orbital along the axis of Vzz holds 1.88 electrons, and the two across it 1.81 each on average. These counts move charge from anions to cations, so they compare only between sites with like neighbours, and to about 0.03 electron. In our tests an imbalance of under 0.2 electron followed the gradient poorly.", "Where the asymmetry is near 1, Vzz's sign and axis say little."]}, "run_times": {"this_property": ["r²SCAN+rVV10 single point with electric field gradients (14 atoms, 105 k-points): 17 s on 16 vCPUs (Intel Xeon).", "r²SCAN+rVV10 single point (14 atoms, 105 k-points): 7 s on 16 vCPUs (AMD EPYC).", "Together these used 6.4 vCPU-minutes."]}}